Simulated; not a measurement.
{"formula": "MnRhP", "space_group": "P-62m", "property": "orbital make-up of the electronic states", "method": {"name": "r²SCAN, with Löwdin's projections of the states", "program": "our DFT code", "known_error": "In our tests on 61 crystals, our DFT code and VASP agreed within 0.05 eV on a centre and 1 point on a share nine times in ten, but another choice of orbitals often changes a share by 10 to 60% of itself, and typically moves a centre by 0.1 eV, or by 0.3 for an early metal's d and 0.7 for a metal's p."}, "notes": ["Our DFT code projects the states on free atoms' orbitals, made orthogonal by Löwdin's method, and our own script averages over energy, so counts and shares are approximate.", "A shell's centre is the mean energy of the middle 80% of its filled states, over all its element's atoms, and its marks are the means around their 10% and 90% points. Its count includes its share of the bonds, so a formally empty shell has one too.", "Energies are from the Fermi level, and states are counted down to −12 eV, or −17 for P 3p. A shell may have gaps between its marks, so its centre is a mean and needn't be a level. Weight in a distant band can pull a mark far out, and the centre too.", "Densities of states are of both spins, and are converged to about 5%, except beside narrow peaks and in dips. Those at the Fermi level are averaged over about 0.1 eV, so beside a steep edge they take in its tail.", "The rest of the states lies in shells that aren't named, such as most elements' outer s, or in no orbital, as between the atoms. Most metals' empty p shells aren't projected on, so their neighbours' counts and shares take in part of that weight.", "The remaining notes are on the crystal's structure and ground state.", "A real form can lie above another if it is made at high pressure or temperature. DFT can also misrank two forms, as r²SCAN puts rutile above anatase, and hcp Co above bcc.", "r²SCAN can give a metal moments that are too large, or that the real one lacks, and can choose the wrong order.", "r²SCAN's large moments on Mn made several metals' volumes over 5% too large in our tests."], "caution": "The crystal's structure or ground state is in some doubt; see the notes after the results.", "values": {"filled_shells": {"Mn 3d": {"electrons_per_atom": 5.6, "centre_eV": -3.19, "lower_mark_eV": -5.3, "upper_mark_eV": -1.2}, "Rh 4d": {"electrons_per_atom": 8.3, "centre_eV": -3.63, "lower_mark_eV": -6.4, "upper_mark_eV": -1.4}, "P 3p": {"electrons_per_atom": 3.8, "centre_eV": -5.48, "lower_mark_eV": -7.5, "upper_mark_eV": -1.6}}, "states_at_the_fermi_level_per_eV_per_atom": 0.27, "mean_states_per_eV_per_atom_in_ranges_from_the_fermi_level": {"−1.5 to 0 eV": 0.46, "−0.3 to 0 eV": 0.31, "0 to 0.3 eV": 0.45, "0 to 1.5 eV": 0.57}, "shares_at_the_fermi_level_percent": {"Rh 4d": 38, "Mn 3d": 33, "P 3p": 20, "the rest": 10}, "states_at_the_fermi_level_per_eV_per_atom_of_its_element": {"Mn 3d": 0.27, "Rh 4d": 0.31, "P 3p": 0.16}}, "structure": {"cell": {"a": 6.233, "c": 3.594}, "sites": [["Mn", "3f", 0.4074, 0, 0], ["Rh", "3g", 0.7392, 0, 0.5], ["P", "1a", 0, 0, 0], ["P", "2d", "1/3", "2/3", 0.5]], "relaxed_in": "r²SCAN", "starting_structure": "a calculated one from the Materials Project"}, "ground_state": {"method": "r²SCAN", "program": "our DFT code", "energy_above_hull_meV_per_atom": 7, "magnetic_order": "antiferromagnetic"}, "notes_on_the_results": {"notes": ["Within 1.5 eV of the Fermi level the density of states, per eV and atom and averaged over about 0.1 eV, is highest (0.89) at +1.35 eV. Within 1.5 eV of the Fermi level it is lowest (0.27) at the Fermi level.", "The remaining notes are on the crystal's structure and ground state.", "The crystal lies 7 meV per atom above another structure of this formula, one built by analogy with a form of MnCoP, in space group Pnma.", "In its magnetic order, a distortion shifts atoms by up to 0.02 Å, which is averaged out in the structure that is given."]}, "run_times": {"this_property": ["Our DFT code, r²SCAN single point with density of states (36 atoms, 147 k-points, 720-point k-mesh for the density of states, spin-polarised): 2.6 min on 16 vCPUs (AMD EPYC)."]}}